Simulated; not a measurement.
{"formula": "EuPtAs", "space_group": "I4_1md", "property": "altermagnetism and spin splitting", "method": {"name": "r²SCAN", "program": "dft", "known_error": "Its classing of a given order agreed with a second analysis for all 137 antiferromagnets in our tests, so it is as sure as the calculated order and structure."}, "notes": ["In the calculated order, spins are opposed in half of the Eu–Eu pairs at 4.21 Å and in half at 4.30 Å. The real crystal's pattern can be another.", "The values leave out spin–orbit coupling.", "The remaining notes are on the crystal's structure and ground state.", "r²SCAN can make the volume of a compound of divalent Eu 5% too small. It also binds trivalent Eu too weakly, by about 0.6 eV for each Eu atom beyond its usual error, in our test against measurement.", "r²SCAN puts europium's filled 4f states too high, which often closes a gap.", "r²SCAN can choose the wrong magnetic order in a metal."], "caution": "Some of these results are doubtful; see the notes after them.", "structure": {"cell": {"a": 4.215, "c": 14.988}, "sites": [["Eu", "4a", 0, 0, 0], ["Pt", "4a", 0, 0, 0.4166], ["As", "4a", 0, 0, 0.5817]], "relaxed_in": "r²SCAN", "starting_structure": "a calculated one from the Materials Project"}, "values": {"is_altermagnet": false, "largest_spin_moment_within_a_sphere_μB": 6.74, "best_other_order_less_best_altermagnet_meV_per_magnetic_atom": -3.1}, "ground_state": {"method": "r²SCAN", "program": "dft", "energy_above_hull_meV_per_atom": 0, "magnetic_order": "antiferromagnetic", "kind_of_order_is_decided_in_this_method": false}, "notes_on_the_results": {"notes": ["It isn't an altermagnet, since a translation takes one spin's atoms to the other's, which makes the two spins' bands the same at every k-point. Of the orders that were searched, the best altermagnet lies within 4 meV per Eu of it, which is too close to rank. That compares the best order of each sort on the structure and k-points of the search's rougher runs, and so leaves out what each gains by relaxing.", "The remaining notes are on the crystal's structure and ground state.", "The magnetic order is undecided, since the lowest states are too close to rank with confidence.", "Spin–orbit coupling takes the ground state's density of states at the Fermi level from 0.73 to 1.20 per eV per atom. So large a change may come from a sharp peak, and is then unreliable."]}}